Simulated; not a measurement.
{"property": "binding of a point defect to a dislocation", "host": "Ge", "host_structure": "diamond-cubic", "dislocation": "30° Shockley partial", "burgers_vector": "1/6⟨112⟩, 2.32 Å long", "line": "⟨110⟩", "glide_plane": "{111}", "form": "glide set, with its core atoms paired along the line", "defect": "interstitial Ni", "series": ["Interstitials at the 30° Shockley partial in Ge, by defect", "Interstitial Ni at the dislocations of Ge, by dislocation", "Interstitial Ni at the 30° Shockley partial in diamond-cubic elements, by host"], "definition": "The defect's energy in the perfect crystal less that at its best place found at the core, each over the same cell without it, so that a positive value means attraction. The defect is defined by the atoms added and removed, and may take any shape. The main value has the Fermi level at the middle of each method's own gap, and on each side the charge that HSE06 makes stable there, among those found. The cores' own bands keep their filling.", "cell": "A periodic cell of 576 atoms, 16.1 Å long along the line, has two straight dislocations of opposite sign, joined by a ribbon of intrinsic stacking fault. Each lies 19 Å from the nearest other, and the cell was strained to cancel its mean stress, except along the line. One dislocation takes the defect.", "method": "Plane-wave PAW DFT in our DFT code, at 0 K, with no vibrations or spin–orbit coupling. Every run has a cutoff of 330 eV (the middle of its fade, and below the program's default for many elements), with our DFT code's larger frozen core for Ge, and Gaussian smearing of 0.01 eV. r²SCAN relaxed the structures, at its own lattice. The values in HSE06 and a dielectric-dependent r²SCAN hybrid (5.6% exact exchange, which is 1/ε∞ in r²SCAN) are single points on those. Each supercell's energy follows our DFT code's search for lower electronic states, magnetic ones included. The reference is a perfect supercell of 576 atoms with the same length along the line. Forces are under 0.02 eV/Å, at the k-point (¼, ¼, ¼). Charged cells have Kumagai and Oba's correction, with r²SCAN's static permittivity (a mean of 17.7), and the two cells are aligned by the potential at the atoms farthest from the cores. A charge counts only where our own test finds its carriers bound to the defect, and not spread through the cell or along a core. A carrier that only a hybrid's own relaxation would trap is missed.", "search": "At the core the learned potential PET-OMat made 96 relaxations, from unlike hollows and other places and from random leaps. At each charge of the main search another learned potential relaxed 76 starts. In 96 more in all, the interstitial had changed places with a near atom. DFT relaxed 12 structures: the lowest of those, and at other charges its own lowest. The perfect crystal was searched likewise, with 7 in DFT.", "known_errors": "This kind of calculation missed its small check against measurements. In Si, r²SCAN binds neutral O 44% and neutral B 90% more strongly than measured, and neutral Au 53% more weakly, though measurements average over sites. A weaker check of sites, mostly against images of nitride alloys, passed with 9 of 10: in eight cases in GaN, AlN and diamond (four from one experiment) r²SCAN puts the solute on the observed side of the core, as its size alone would, and in GaN it picks the dislocation that gathers more Al, but not the one that gathers more Mg. Binding energies in other hosts, and the charge levels, are unchecked. In 15 repeats, a cell with 1.8 times the atoms changed r²SCAN's binding by 0.025 eV (3%) on average, and by up to 0.08 eV (20%) for a charged dopant in GaAs. In 5, a longer line changed it by 0.016 eV (1%) on average. In 29 random cases, two searches from different seeds, one twice as wide and neither with exchanges of atoms, gave main values within 0.05 eV in 25. For a vacancy and an interstitial in SiC they differed by 0.6 and 0.7 eV (19 and 66%). In 6 cases the energy at some charge differed by over 0.1 eV, so the other charges and the levels are less sure. On 67 bindings in 14 semiconductors, r²SCAN in VASP differed by 0.024 eV (2%) on average, and at most by 0.18 eV (43%), for Cu in InP. That leaves out five in which VASP ended in another spin state, and those in which it gave no value. In 58 tests of r²SCAN, PBEsol and RPBE on small cells, these settings gave forces within 0.5% of those at 600 eV with the default cores.", "doubts": ["Some of these results are doubtful; see the notes after them."], "charge": {"at_the_core": 0, "in_the_perfect_crystal": 0}, "binding_energy_eV": {"r²SCAN": 0.57, "HSE06": 0.53, "dielectric-dependent r²SCAN hybrid": 0.57}, "agreement": "All find attraction. They span 0.04 eV, or 7% of their mean size.", "by_charge": {"+2": {"r²SCAN at the core": "leaves holes in a band", "r²SCAN in the perfect crystal": "not calculated"}, "0": {"r²SCAN at the core": "6 Ge at 2.36–2.53 Å, 0.0 μB", "r²SCAN in the perfect crystal": "6 Ge at 2.40–2.41 Å, 0.0 μB", "binding_eV": {"r²SCAN": 0.57, "HSE06": 0.53}}, "−1": {"r²SCAN at the core": "5 Ge at 2.21–2.43 Å, 1.0 μB, but not stable while the clean core is neutral, so the core itself may hold these carriers", "r²SCAN in the perfect crystal": "5 Ge at 2.18–2.42 Å, 1.0 μB, and metastable, as freeing carriers to a band gains 1.29 eV"}, "−2": {"r²SCAN at the core": "5 Ge at 2.22–2.48 Å, 0.0 μB, but not stable while the clean core is neutral, so the core itself may hold these carriers", "r²SCAN in the perfect crystal": "5 Ge at 2.15–2.35 Å, 0.0 μB, and metastable, as freeing carriers to a band gains 1.25 eV"}}, "charge_levels": {"about": "Transitions between the charges that count, in eV above the perfect crystal's valence edge, so with no shallow, hydrogen-like ones. HSE06 has only the charges that r²SCAN makes stable in or near its gap, at the core or in the crystal. The core's are given only within the window in which the clean core stays neutral, as judged by the clean array's bands and by opening a bond to trap two carriers.", "r²SCAN": {"crystal's_gap": 0.34, "in_the_perfect_crystal": "none found", "window": [0.09, 0.23], "at_the_core": "none found", "binding_eV_with_the_Fermi_level_at_the_window's_ends": [0.57, 0.57]}, "HSE06": {"crystal's_gap": 0.77, "in_the_perfect_crystal": "none found", "window": [0.11, 0.61], "at_the_core": "none found", "binding_eV_with_the_Fermi_level_at_the_window's_ends": [0.53, 0.53]}}, "by_place": {"about": "r²SCAN's binding at each unlike place that it relaxed, with the charge 0 there and in the perfect crystal. It leaves out 1 where the defect didn't hold that charge or the other dislocation changed, which may be lower.", "columns": ["x from the core's middle (Å)", "y", "the clean site's volume (% over the crystal's)", "nearest atoms", "binding (eV)"], "rows": [[0.1, -1.1, 4.1, "6 Ge at 2.36–2.53 Å", 0.57], [3.4, -1.3, 0.6, "7 Ge at 2.28–2.61 Å", 0.43], [4.6, 0.3, 0.0, "6 Ge at 2.31–2.59 Å", 0.28], [2.4, -1.1, 3.7, "5 Ge at 2.25–2.41 Å", 0.16], [-2.9, -2.7, 2.7, "6 Ge at 2.35–2.53 Å", 0.14]]}, "structures_in_r²SCAN": {"about": "Of the main states. Atoms are given in Å from the guest, with z along the line, and at the core y normal to {111}. The crystal's nearest neighbours are 2.46 Å apart. An interstitial's clean site is the six nearest atoms of the clean cell. A Löwdin charge depends on its basis, and suits only a comparison of the two places.", "clean_core": {"period_ang": 8.03, "in_8.03_ang_of_line": {"rings_of_3_4_5_or_7_atoms": {"5": 3}, "atoms_without_their_four_usual_neighbours": {}}, "shortest_and_longest_bonds_ang": {"Ge–Ge": [2.41, 2.57]}, "least_and_greatest_bond_angle_deg": [90, 126]}, "at_the_core": {"ang_from_the_core's_middle": 1.1, "side": "away from the extra half-plane (stretched)", "clean_site's_Voronoi_volume_percent_over_the_crystal's": 4.1, "electron's_potential_energy_at_the_clean_site_over_the_far_atoms'_eV": -0.01, "nearest_atoms": "6 Ge at 2.36–2.53 Å", "host_atoms_that_moved_over_0.3_bonds": 0, "Lowdin_charge_e": 0.51, "moment_added_to_the_cell_muB": 0.0, "atoms": ["Ni 0.00 0.00 0.00", "Ge 2.10 1.08 -0.09", "Ge -0.04 2.14 1.01", "Ge 1.84 -1.39 -0.53", "Ge -0.66 -2.11 -1.02", "Ge -2.21 1.08 0.56", "Ge -1.86 -1.39 1.00", "Ge -0.59 -2.16 3.06", "Ge -1.90 -1.34 -3.09", "Ge 2.99 -2.25 1.47", "Ge -3.22 1.92 -1.53", "Ge 0.01 2.11 3.55", "Ge 1.79 -1.40 3.45", "Ge -2.03 1.10 -3.55", "Ge 3.35 1.89 1.87", "Ge 3.18 1.91 -2.13"]}, "in_the_perfect_crystal": {"nearest_atoms": "6 Ge at 2.40–2.41 Å", "host_atoms_that_moved_over_0.3_bonds": 0, "Lowdin_charge_e": 0.49, "moment_added_to_the_cell_muB": 0.0, "relaxation_volume_from_the_cell's_pressure_ang3": 7.5, "atoms": ["Ni 0.00 0.00 0.00", "Ge -1.20 2.08 0.00", "Ge 0.02 1.26 -2.05", "Ge 1.20 -2.08 0.00", "Ge 0.02 1.26 2.05", "Ge -0.02 -1.26 2.05", "Ge -0.02 -1.26 -2.05", "Ge -3.46 -1.23 0.00", "Ge 3.47 1.23 0.00", "Ge -3.50 1.24 0.00", "Ge -2.34 -2.06 2.02", "Ge -2.34 -2.06 -2.02", "Ge 2.34 2.06 2.02", "Ge 2.34 2.06 -2.02", "Ge 3.51 -1.24 0.00"]}}, "notes_on_the_results": {"doubts": ["Our DFT code warned of gap_may_close in HSE06 and the dielectric-dependent r²SCAN hybrid."]}, "run_times": ["r²SCAN relaxation of the host alone in the dipole's cell, with a search for lower electronic states, in our DFT code (576 atoms): 397 s on 32 vCPUs (AMD EPYC).", "a search of a defect's sites and shapes, with the learned potential PET-OMat, 2 runs (576 atoms): 295 to 404 s each on 16 vCPUs (Intel Xeon).", "r²SCAN relaxation of the defect in the dipole's cell, with a search for lower electronic states, in our DFT code, 12 runs (577 atoms): 40 to 86 s each on one H100.", "relaxations with a learned potential, and not DFT, 11 runs (577 atoms): 4 to 26 s each on one shared H100.", "r²SCAN relaxation of the host after the guest has left, in the dipole's cell, with a search for lower electronic states, in our DFT code, 2 runs (576 atoms): 37 to 38 s each on one H100.", "HSE06 single point of the defect in the dipole's cell, with a search for lower electronic states, in our DFT code, 2 runs (577 atoms): 72 to 125 s each on one H100.", "HSE06 single point of the host alone in the dipole's cell, with a search for lower electronic states, in our DFT code (576 atoms): 48 s on one H200.", "r²SCAN relaxation of carriers that the clean core traps, in the dipole's cell, with a search for lower electronic states, in our DFT code, 2 runs (576 atoms): 408 to 462 s each on 32 vCPUs (AMD EPYC).", "dielectric-dependent r²SCAN hybrid single point of the defect in the dipole's cell, with a search for lower electronic states, in our DFT code (577 atoms): 78 s on one H100.", "dielectric-dependent r²SCAN hybrid single point of the host alone in the dipole's cell, with a search for lower electronic states, in our DFT code (576 atoms): 66 s on one H200.", "r²SCAN relaxation of the host alone in the perfect supercell, with a search for lower electronic states, in our DFT code (576 atoms): 359 s on 32 vCPUs (AMD EPYC).", "r²SCAN relaxation of the defect in the perfect supercell, with a search for lower electronic states, in our DFT code, 7 runs (577 atoms): 38 to 73 s each on one H100.", "HSE06 single point of the defect in the perfect supercell, with a search for lower electronic states, in our DFT code (577 atoms): 68 s on one H100.", "HSE06 single point of the host alone in the perfect supercell, with a search for lower electronic states, in our DFT code (576 atoms): 46 s on one H200.", "dielectric-dependent r²SCAN hybrid single point of the defect in the perfect supercell, with a search for lower electronic states, in our DFT code (577 atoms): 77 s on one H100.", "dielectric-dependent r²SCAN hybrid single point of the host alone in the perfect supercell, with a search for lower electronic states, in our DFT code (576 atoms): 62 s on one H200."]}